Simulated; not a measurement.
{"formula": "C2H8NBr", "space_group": "P2_1/m", "property": "spin–orbit splittings at the band edges", "method": {"name": "r²SCAN with spin–orbit coupling", "program": "dft", "known_error": "In our tests on 11 semiconductors with no atom heavier than tellurium, r²SCAN's split-off energies were typically 5% under the measured ones (in Carrier and Wei, arXiv:cond-mat/0403409), while its gaps are usually too narrow, and its spin splittings have had only one test against measurement (Sakano et al., arXiv:1205.3005)."}, "notes": ["The bands, and so the gap, were made self-consistent with spin–orbit coupling, with no atom moved.", "The crystal has an inversion, which with time reversal keeps every level twofold, so no band's spins are split.", "Coordinates of k are in the reciprocal axes of the conventional cell.", "The remaining notes are on the crystal's structure and ground state.", "In a crystal of molecules, the gap in r²SCAN+rVV10 was typically 35 to 45% narrower than by G₀W₀ in our tests."], "caution": "The crystal's structure or ground state is in some doubt; see the notes after the results.", "structure": {"cell": {"a": 4.459, "b": 6.12, "c": 8.189, "beta": 91.77}, "sites": [["C", "2e", 0.0667, 0.25, 0.2064], ["C", "2e", 0.855, 0.25, 0.0586], ["H", "2e", 0.0369, 0.25, 0.462], ["H", "2e", 0.9814, 0.25, 0.9466], ["H", "4f", 0.2086, 0.1046, 0.2109], ["H", "4f", 0.2394, 0.6121, 0.6347], ["H", "4f", 0.288, 0.6051, 0.9423], ["N", "2e", 0.894, 0.25, 0.3594], ["Br", "2e", 0.4077, 0.25, 0.6656]], "relaxed_in": "r²SCAN+rVV10", "starting_structure": "a calculated one from the Materials Project"}, "values": {"r²SCAN_gap_without_the_coupling_eV": 5.55, "r²SCAN_gap_with_the_coupling_eV": 5.47, "valence_top_at": "near k = (0, 0.25, 0)", "conduction_bottom_at": "Γ", "valence_spin_splitting_meV": 0, "valence_spin_splitting_coefficient_α_eV_Å": 0, "conduction_spin_splitting_meV": 0, "conduction_spin_splitting_coefficient_α_eV_Å": 0}, "ground_state": {"method": "r²SCAN+rVV10", "program": "dft", "energy_above_hull_meV_per_atom": 47, "magnetic_order": "none"}, "notes_on_the_results": {"notes": ["Without the coupling, neither edge is a threefold level that lies clear of the other bands, so no split-off energy is given.", "The remaining notes are on the crystal's structure and ground state.", "Learned potentials relaxed some other structures of this formula and put them higher, and DFT didn't calculate them, so one may still be lower."]}, "run_times": {"this_property": ["r²SCAN single point (24 atoms, 40 k-points): 7 s on 4 vCPUs (AMD EPYC).", "r²SCAN single point (24 atoms, 168 k-points): 6 s on 16 vCPUs (AMD EPYC).", "r²SCAN single point with band energies (24 atoms, 40 k-points, bands at 100 k-points): 5 s on 16 vCPUs (AMD EPYC).", "r²SCAN single point with band energies (24 atoms, 40 k-points, bands at 14 k-points): 9 s on 4 vCPUs (AMD EPYC).", "r²SCAN+SOC single point with band energies (24 atoms, 40 k-points, with a search for the band edges over many further k-points): 10 s on 16 vCPUs (AMD EPYC).", "Together these used 6.7 vCPU-minutes."]}}